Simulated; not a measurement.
{"formula": "Cs2PuBr4F2", "space_group": "P-1", "property": "relaxed structure and formation energy", "method": {"name": "r²SCAN+U (U = 1 eV on Pu)", "program": "dft", "known_error": "On 18 oxides and halides of Np and Pu in our tests, each left out of the fit of its elements' energies, it missed measured formation enthalpies by 0.04 eV per atom on average, but, partly against estimated enthalpies, it put some halides 0.05 to 0.27 too low."}, "notes": ["A learned potential took the relaxation's first steps, and DFT finished it. No distortion of lower symmetry was looked for, except any that an order of spins or orbitals brings, so the crystal may be unstable against one.", "The values with spin–orbit coupling rest on a further run, with no atom moved and the spins started along c. All the others leave it out.", "The hull is built from a list of measured and predicted phases of these elements, in the same method. Most of those were relaxed by a learned potential and then loosely by DFT, which in a few left the potential's cell as it was.", "The energies of the metals with a U, and of O₂, F₂ and Cl₂, each have a shift that is fitted to measured formation enthalpies.", "The density takes Pu's mass number as 244.", "A label such as Br1 counts that element's sites, in the structure's order.", "The formation energy is relative to bcc Cs, Pu's fitted energy, solid Br₂ and F₂'s fitted energy.", "Our list of phases has no other structure of this formula, so none was compared.", "The moments on plutonium are the spins alone, without the orbital moment, which opposes the spin and is usually as large or larger. The real moments on plutonium, and their order, may be quite different, or they may vanish.", "Plutonium has no stable isotope, so this crystal is radioactive.", "The formation energy isn't corrected for spin–orbit coupling.", "In our tests on NpO₂ and PuO₂, the gap in r²SCAN+U was 0.9 to 1.4 eV too narrow (against the measured gaps in McCleskey et al., J. Appl. Phys. 113, 013515, 2013).", "r²SCAN+U can choose the wrong magnetic order, or give one to a crystal that really has none."], "caution": "Some of these results are doubtful; see the notes after them.", "structure": {"cell": {"a": 6.246, "b": 7.345, "c": 7.515, "alpha": 65.4, "beta": 81.51, "gamma": 76.92}, "sites": [["Cs", "2i", 0.3342, 0.3512, 0.301], ["Pu", "1a", 0, 0, 0], ["Br", "2i", 0.1837, 0.8529, 0.3629], ["Br", "2i", 0.2206, 0.3303, 0.8342], ["F", "2i", 0.2583, 0.7993, 0.9263]], "relaxed_in": "r²SCAN+U (U = 1 eV on Pu)", "before_relaxation": {"source": "a calculated one from the Alexandria database", "space_group": "C2/m", "cell": {"a": 12.665, "b": 8.193, "c": 6.278, "beta": 102.28}, "sites": [["Cs", "4i", 0.329, 0, 0.6723], ["Pu", "2a", 0, 0, 0], ["Br", "8j", 0.0983, 0.2487, 0.8024], ["F", "4i", 0.1331, 0, 0.261]]}}, "values": {"formation_energy_eV_per_atom": -2.444, "energy_above_hull_meV_per_atom": 55, "band_gap_eV": 1.33, "gap_is_direct": false, "least_direct_gap_eV": 1.38, "density_g_per_cm3": 4.73, "volume_Å3_per_atom": 33.87, "magnetic_order": "ferromagnetic", "kind_of_order_is_decided_in_this_method": false, "net_moment_μB_per_formula_unit": 4.0, "band_gap_with_spin_orbit_eV": 1.39, "dimensions_of_bonding": 3, "is_polar": false, "nearest_neighbours_Å": {"Pu–F": 2.1, "Pu–Br": 2.8, "Cs–F": 3.1}, "neighbours": {"Cs": "2 F at 3.10 and 3.31 Å (90° apart) and 8 Br at 3.73 to 3.96 Å", "Pu": "2 F at 2.10 Å (180° apart) and 4 Br at 2.80 Å [PuF₂Br₄ octahedron, angles 86 to 94°]", "Br1": "1 Pu at 2.80 Å and 4 Cs at 3.80 to 3.96 Å", "Br2": "1 Pu at 2.80 Å and 4 Cs at 3.73 to 3.91 Å", "F": "1 Pu at 2.10 Å and 2 Cs at 3.10 and 3.31 Å"}, "lowest_mixture_of_other_formulas": [{"formula": "Cs2PuBr6", "space_group": "Fm-3m", "share_of_atoms": 0.333, "formation_energy_eV_per_atom": -1.897, "structure_is_by_analogy": true}, {"formula": "PuF3", "space_group": "P6_3cm", "share_of_atoms": 0.296, "formation_energy_eV_per_atom": -4.229, "structure_is_by_analogy": true}, {"formula": "CsBr", "space_group": "Pm-3m", "share_of_atoms": 0.222, "formation_energy_eV_per_atom": -2.027, "structure_is_from": "the Materials Project"}, {"formula": "CsBr3", "space_group": "Pnma", "share_of_atoms": 0.148, "formation_energy_eV_per_atom": -1.103, "structure_is_from": "the Materials Project"}], "energy_above_that_mixture_meV_per_atom": 55}, "notes_on_the_results": {"notes": ["The lowest orders that were compared lie within 1 meV per magnetic atom of each other, so in this method the crystal would order only below about 10 K, if at all, unless other pairs of spins couple more strongly.", "The crystal's relaxation moved far from the starting structure.", "The crystal's relaxation began in space group C2/m with 9 atoms in the primitive cell, and didn't keep that symmetry.", "The magnetic order is undecided, since the lowest states are too close to rank with confidence.", "The gap depends on the order: in r²SCAN+U and on the same k-points, another state, with opposed spins and no net moment, has a gap that is 0.10 eV wider.", "Occupations of the f shells' natural orbitals, out of 1 for each spin, with U = 1 eV on Pu: Pu, majority 0.99 × 4, 0.18 × 2, 0.07 and minority 0.13, 0.10, 0.09, 0.04 × 2, 0.03, 0.00. These 5f orbitals are found without spin–orbit coupling, which would mix them, so the real states are combinations of them.", "The electrons with a U may settle in several states, and this is the lowest that a search found in this cell. The orbitals with a U have less symmetry than the starting structure, and the atoms were free to follow. An order of f orbitals can distort a crystal far more here than it really does.", "The band gap is indirect, from the zone-boundary point k = (0.5, 0, 0) to the zone-boundary point k = (0, 0, 0.5). Both edges of the gap belong to the majority spin. The least direct gap within one spin lies at the zone-boundary point k = (0.5, 0, 0). Here k is in the reciprocal axes of the conventional cell."]}, "run_times": {"relaxation_and_ground_state": ["The learned potential PET-OMat, first guess at the structure, which DFT may not use (9 atoms): 9 s on 4 vCPUs (AMD EPYC).", "r²SCAN+U single point, 13 runs (9 atoms, spin-polarised): from 42 s (3×3×3 k-mesh, light settings) to 2.6 min (36 k-points) on 4 vCPUs (Intel Xeon), summing to 18 min.", "r²SCAN+U single point, 10 runs (spin-polarised): from 8 s (18 atoms, 18 k-points, light settings) to 2.0 min (18 atoms, 75 k-points) on 16 vCPUs, summing to 8.6 min.", "r²SCAN+U search for the lowest filling of the orbitals, 3 runs (9 atoms, spin-polarised, light settings): from 41 s (8 k-points) to 2.8 min (9 k-points) on 4 vCPUs (Intel Xeon), summing to 4.5 min.", "r²SCAN+U relaxation, 2 runs (9 atoms, spin-polarised): 57 s (36 k-points, 4 steps) and 3.5 min (30 k-points, 14 steps) on 16 vCPUs (Intel Xeon).", "r²SCAN+U single point with band energies, 2 runs (9 atoms, 150 k-points, spin-polarised): 74 s (bands at 59 k-points) and 79 s (bands at 146 k-points) on 16 vCPUs (Intel Xeon).", "r²SCAN+U single point with band energies (9 atoms, 24 k-points, bands at 15 k-points, spin-polarised): 92 s on 4 vCPUs (Intel Xeon).", "r²SCAN+U+SOC single point with band energies (9 atoms, 24 k-points, bands at 15 k-points): 64 s on 16 vCPUs (AMD EPYC).", "Together these used 6.1 vCPU-hours."]}}